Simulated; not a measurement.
{"formula": "Na3PtO4", "space_group": "P2/c", "property": "refractive index and optical absorption", "method": {"name": "r²SCAN by independent particles, moved to HSE06's gap, without excitons, local fields, phonons or spin–orbit coupling", "program": "dft", "known_error": "We have no test on magnets, and in our tests on 54 other crystals with direct gaps over 1.2 eV, it missed the refractive index measured below the gap by 3% on average."}, "notes": ["Spin–orbit coupling, which is left out, may change the gap and this spectrum.", "The onsets share the error of HSE06's gap. We have no test on such magnets, and in our tests on 44 magnetic insulators of 3d metals HSE06 missed the measured gap by 0.7 eV on average.", "The remaining notes are on the crystal's structure and ground state.", "The ground state's band edges weren't searched for again with spin–orbit coupling, so its gap with that may be too wide. The ground state's two gaps alone don't show whether spin–orbit coupling has inverted the bands.", "r²SCAN can choose the wrong magnetic order, or give one to a crystal that really has none."], "caution": "Some of these results are doubtful; see the notes after them.", "structure": {"cell": {"a": 5.626, "b": 6.41, "c": 5.473, "beta": 109.66}, "sites": [["Na", "2e", 0, 0.1163, 0.25], ["Na", "2e", 0, 0.6176, 0.25], ["Na", "2f", 0.5, 0.8859, 0.25], ["Pt", "2f", 0.5, 0.3796, 0.25], ["O", "4g", 0.2768, 0.1695, 0.0329], ["O", "4g", 0.3008, 0.3926, 0.5022]], "relaxed_in": "r²SCAN", "starting_structure": "a calculated one from the Alexandria database"}, "values": {"refractive_index_at_long_wavelengths": 2.6, "electronic_permittivity": 6.81, "refractive_index_at_589_nm": 1.7, "refractive_index_at_589_nm_by_polarisation": {"along b": 0.9, "at 30° from a": 1.65, "at 49° from c": 2.57}, "birefringence_at_long_wavelengths": 0.557, "birefringence_at_589_nm": 1.669, "abbe_number": null, "onset_of_direct_absorption_at_1_per_μm_eV": 1.25, "onset_above_band_gap_eV": 0.03, "onset_of_direct_absorption_at_10_per_μm_eV": 1.5, "direct_absorption_at_589_nm_per_μm": 16, "efficiency_of_an_ideal_solar_cell_0.5_μm_thick_by_direct_absorption_percent": 31.2}, "ground_state": {"method": "r²SCAN", "program": "dft", "energy_above_hull_meV_per_atom": 8, "magnetic_order": "antiferromagnetic"}, "notes_on_the_results": {"notes": ["Every transition is moved up by 1.09 eV, which makes the least direct gap 1.25 eV, as in HSE06. The band gap in HSE06 is 1.21 eV, and without phonons nothing is absorbed between the two.", "The transition across r²SCAN's least direct gap is forbidden or nearly so: its Kane energy 2|p|²/m is under 0.01 eV. No transition at that point up to 3.0 eV higher has a mean Kane energy of 1 eV.", "Some polarisation reaches 1 per μm at 1.25 eV, and at 1.43 eV all of them do, a spread of 0.18 eV. The first polarisation lies along c and the last at 34° from a, 76° apart.", "Up to 8 eV, the mean ε₂, smoothed by 0.1 eV, has 5 peaks, of which the lowest in energy and the most prominent are 11 at 1.7 eV, 3.1 at 2.9 eV, 2.1 at 3.7 eV and 8.8 at 7.0 eV.", "Light of 589 nm lies above the direct gap, so the index there is the real part of a complex one, which we haven't tested and which can change fast with the wavelength. The mean index doesn't rise from 656 nm to 486, where it is 2.03 and 1.61, so it has no Abbe number.", "The mean indices, the absorption, its onsets and the efficiency are from n and k averaged over the three principal polarisations, whose permittivities are the eigenvalues of the complex tensor. The electronic permittivity is the mean of those eigenvalues in the static limit, and so needn't be the mean index squared. At 589 nm the three polarisations have indices of 0.90, 1.65 and 2.57, and coefficients 4πk/λ of 34, 3.4 and 11 per μm. The onsets that are given for single polarisations are for linear ones, which needn't be these. Where the polarisations differ much, a real film or powder can be far from their mean, depending on its grains' size and orientation. Strong transitions at lower photon energies push at least one polarisation's ε₁ near or below zero there. Local fields and those transitions' lifetimes would move and weaken that resonance, so the values at this wavelength are only rough.", "Sunlight (AM1.5G) offers 39.4 mA/cm² above the band gap of 1.21 eV, of which a film 500 nm thick on a mirror, with no reflection at its front, absorbs 37.0. With only the radiative loss of a perfect absorber with that gap, a film's efficiency would be 31.2%. That is as uncertain as the absorption near the edge.", "The shift exceeds the gap that it corrects, so the strength of the absorption near the edge is uncertain. Where that absorption is strong, the index is uncertain too, even at long wavelengths. In a magnet one shift for all transitions is crude, and those within an ion's own shell, which colour many such crystals, are missing. If p, d or f levels of Pt form a band edge, spin–orbit coupling mixes them, which can brighten a weak or forbidden transition, though not one that parity forbids, and can shrink the spread between polarisations.", "HSE06 can hold up moments and open a false gap in a compound of a 4d or 5d metal that is really a metal, as many ruthenates and molybdates are.", "The remaining notes are on the crystal's structure and ground state.", "In r²SCAN, a gap as narrow as this crystal's is often half the real one, or less."]}, "run_times": {"this_property": ["HSE06 single point with band energies (32 atoms, 24 k-points, bands at 8 k-points, spin-polarised): 66 s on 16 vCPUs (AMD EPYC).", "r²SCAN single point with independent-particle optics (32 atoms, 240 k-points, 120-point k-mesh for the optics, 243 bands, k·p interpolation between the k-points, spin-polarised): 2.6 min on 16 vCPUs (AMD EPYC).", "r²SCAN single point with independent-particle optics (32 atoms, 240 k-points, 1 k-point for the optics, 57 empty bands, spin-polarised): 52 s on 16 vCPUs (AMD EPYC).", "Together these used 73 vCPU-minutes."]}}